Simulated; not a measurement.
{"formula": "YCuSnSe2S", "space_group": "Cmcm", "property": "large polarons", "method": {"name": "r²SCAN, by Fröhlich's model and Feynman's solution of it, from the band masses, the Born charges and the vibrations at Γ", "program": "dft", "known_error": "In our tests on six simple semiconductors and halides, the electrons' coupling lay within 20% of the value that follows from measurements in five (listed by Devreese, arXiv:cond-mat/0004497) and was half of it in CuCl (whose measured phonon we took from memory), and holes, edges of d or f bands and compounds of Pb, Bi or Po weren't tested."}, "notes": ["The values leave out spin–orbit coupling.", "The remaining notes are on the crystal's structure and ground state.", "r²SCAN puts Cu's and Ag's filled d levels too high, so such a compound's gap is typically 0.6 to 1.1 eV too narrow, and can close."], "caution": "Some of these results are doubtful; see the notes after them.", "structure": {"cell": {"a": 3.982, "b": 13.291, "c": 10.252}, "sites": [["Y", "4a", 0, 0, 0], ["Cu", "4c", 0, 0.4762, 0.25], ["Sn", "4c", 0, 0.7471, 0.25], ["Se", "8f", 0, 0.3556, 0.0689], ["S", "4c", 0, 0.0743, 0.25]], "relaxed_in": "r²SCAN", "starting_structure": "a calculated one from the Open Quantum Materials Database"}, "values": {"electron_frohlich_coupling": null, "electron_polaron_binding_meV": null, "electron_polaron_mass_m_e": null, "hole_frohlich_coupling": null, "hole_polaron_binding_meV": null, "hole_polaron_mass_m_e": null, "mean_longitudinal_polar_phonon_meV": null}, "ground_state": {"method": "r²SCAN", "program": "dft", "energy_above_hull_meV_per_atom": 67, "magnetic_order": "none"}, "notes_on_the_results": {"notes": ["A vibration at Γ is imaginary, at 62i cm⁻¹, so the crystal would distort. That vibration's kinetic energy is 73% Sn and 15% Se. The model can't be solved with that vibration. ε∞, which doesn't depend on the vibrations, is 11.01."]}, "run_times": {"this_property": ["r²SCAN DFPT Γ-point phonons, permittivity and Born charges with their ground state (12 atoms, 81 k-points, 192-point k-mesh for the density and further k-points of its own for the field's response): 73 s on 16 vCPUs (AMD EPYC).", "r²SCAN single point with band energies (12 atoms, 48 k-points, bands at 91 k-points): 11 s on 16 vCPUs (Intel Xeon).", "r²SCAN single point with band energies, 4 runs (12 atoms, 48 k-points): from 18 s (bands at 7 k-points) to 35 s (bands at 56 k-points) on 4 vCPUs (Intel Xeon), summing to 2.0 min.", "Together these used 30 vCPU-minutes."]}}